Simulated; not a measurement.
{"formula": "ThNiSi3", "space_group": "Cmmm", "property": "relaxed structure and formation energy", "method": {"name": "r²SCAN", "program": "our DFT code", "known_error": "On alloys and other crystals with few anions or none in our tests, it missed measured formation enthalpies by 0.05 eV per atom and volumes by 1.5% on average. Its competing phases and elements may have used any of our builds. Put on one zero, their energies agreed within 0.13 meV per atom in nine of ten, but about one magnetic run in fifty ended in another state."}, "notes": ["A learned potential took the relaxation's first steps, and DFT finished it. No distortion of lower symmetry was looked for, except any that an order of spins or orbitals brings, so the crystal may be unstable against one.", "The values with spin–orbit coupling rest on a further run, with no atom moved. All the others leave it out. In our tests on ThN and ThTe, the coupling raised the formation energy by 0.01 eV per atom in our DFT code, but by 0.06 and 0.03 in VASP.", "The hull is built from a list of measured and predicted phases of these elements, in the same method. Most of those were relaxed by a learned potential and then loosely by DFT, which in a few left the potential's cell as it was.", "In our tests the cohesive energies of 22 transition metals missed by 0.4 eV per atom on average, and a compound carries its elements' errors in proportion.", "In our tests the cohesive energies of Th to Cm missed by up to 1 eV per atom.", "The states at the Fermi level are averaged over about 0.1 eV.", "A label such as Si1 counts that element's sites, in the structure's order.", "The formation energy is relative to fcc Th, ferromagnetic fcc Ni and diamond Si.", "Thorium has no stable isotope, so this crystal is radioactive."], "caution": "Some of these results are doubtful; see the notes after them.", "structure": {"cell": {"a": 4.037, "b": 21.112, "c": 4.075}, "sites": [["Th", "4i", 0, 0.1682, 0], ["Ni", "4j", 0, 0.3917, 0.5], ["Si", "4i", 0, 0.4444, 0], ["Si", "4j", 0, 0.0553, 0.5], ["Si", "4j", 0, 0.281, 0.5]], "relaxed_in": "r²SCAN", "before_relaxation": {"source": "a calculated one from the Alexandria database", "space_group": "Cmmm", "cell": {"a": 4.049, "b": 21.21, "c": 4.077}, "sites": [["Th", "4i", 0, 0.1681, 0], ["Ni", "4j", 0, 0.3912, 0.5], ["Si", "4i", 0, 0.4445, 0], ["Si", "4j", 0, 0.0552, 0.5], ["Si", "4j", 0, 0.2808, 0.5]]}}, "values": {"formation_energy_eV_per_atom": -0.654, "energy_above_hull_meV_per_atom": 36, "cohesive_energy_eV_per_atom": 5.57, "band_gap_eV": 0.0, "states_at_fermi_level_per_eV_per_atom": 0.29, "unenhanced_sommerfeld_coefficient_mJ_per_K2_per_mol_of_atoms": 0.68, "density_g_per_cm3": 7.17, "volume_Å3_per_atom": 17.37, "magnetic_order": "none", "formation_energy_with_spin_orbit_eV_per_atom": -0.656, "band_gap_with_spin_orbit_eV": 0.0, "states_at_fermi_level_with_spin_orbit_per_eV_per_atom": 0.28, "dimensions_of_bonding": 3, "is_polar": false, "nearest_neighbours_Å": {"Ni–Si": 2.31, "Th–Si": 3.06}, "neighbours": {"Th": "10 Si (4 at 3.06, 2 at 3.12 and 4 at 3.13 Å), 4 Ni at 3.13 Å and 6 Th (2 at 4.00, 2 at 4.04 and 2 at 4.08 Å)", "Ni": "5 Si (2 at 2.31, 2 at 2.32 and 1 at 2.34 Å) and 4 Th at 3.13 Å", "Si1": "2 Ni at 2.32 Å, 1 Si at 2.35 Å and 2 Th at 3.12 Å [4 more Si at 2.87 Å]", "Si2": "2 Ni at 2.31 Å, 1 Si at 2.34 Å and 2 Th at 3.13 Å [4 more Si at 2.87 Å]", "Si3": "1 Ni at 2.34 Å, 2 Si at 2.41 Å and 6 Th (4 at 3.06 and 2 at 3.13 Å)"}, "lowest_mixture_of_other_formulas": [{"formula": "ThNiSi2", "space_group": "Cmcm", "share_of_atoms": 0.8, "formation_energy_eV_per_atom": -0.863, "structure_is_from": "the Materials Project"}, {"formula": "Si", "share_of_atoms": 0.2}], "energy_above_that_mixture_meV_per_atom": 36}, "notes_on_the_results": {"notes": ["Learned potentials relaxed some other structures of this formula and put them higher, and DFT didn't calculate them, so one may still be lower. The nearest is in space group I4mm, and is estimated to lie about 40 meV per atom higher.", "The relaxed crystal is itself among the listed phases, one from Alexandria.", "No lower state came from starting with parallel or opposed spins.", "Its electrons could fill whole bands, but these overlap the next by at least 0.81 eV."]}, "run_times": {"relaxation_and_ground_state": ["The learned potential PET-OMat, first guess at the structure, which DFT may not use (10 atoms): 11 s on 4 vCPUs (Intel Xeon).", "Our DFT code, r²SCAN single point, 14 runs: from 7 s (10 atoms, 270 k-points, light settings) to 50 s (20 atoms, 144 k-points, spin-polarised, light settings) on 4 vCPUs, summing to 5.5 min.", "Our DFT code, r²SCAN relaxation (10 atoms, 243 k-points, 6 steps): 42 s on 4 vCPUs (Intel Xeon Platinum 8124M).", "Our DFT code, r²SCAN single point with band energies (10 atoms, 240 k-points, bands at 254 k-points): 74 s on 4 vCPUs (Intel Xeon Platinum 8375C).", "Our DFT code, r²SCAN single point with density of states (10 atoms, 100 k-points, 800-point k-mesh for the density of states): 34 s on 4 vCPUs (Intel Xeon Platinum 8259CL).", "Our DFT code, r²SCAN+SOC single point with density of states (10 atoms, 100 k-points, 800-point k-mesh for the density of states): 51 s on 4 vCPUs (AMD EPYC 9R45).", "Together these used 36 vCPU-minutes."]}}